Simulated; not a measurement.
{"formula": "MgCdTe2", "space_group": "R3m", "property": "point defect", "of": {"defect": "F on Te's site", "site": ["Te", "3a", 0, 0, 0.3725]}, "method": {"name": "HSE06 supercell at one k-point, with the atoms held where r²SCAN+rVV10 left them after a search in PBEsol, and corrected for its size", "program": "VASP 6.6.1, with our DFT code for the band gap and the permittivities, and pydefect 0.10.1 for the correction", "known_error": "Twenty donors' levels were 0.13 eV from measured ones on average, but the eight deeper than 0.1 eV were 0.3 off and the worst 1.2."}, "notes": ["Only the nearest neighbours are listed, so longer bonds may be left out.", "The remaining notes are on the crystal's structure and ground state.", "The gap in r²SCAN+rVV10 is typically 20 to 30% too narrow, by our tests.", "With spin–orbit coupling a gap in r²SCAN+rVV10 is usually too narrow, so it needn't be nearer the real one than the gap without."], "caution": "Some of these results are doubtful; see the notes after them.", "structure": {"cell": {"a": 4.585, "c": 22.399}, "sites": [["Mg", "3a", 0, 0, 0], ["Cd", "3a", 0, 0, 0.4986], ["Te", "3a", 0, 0, 0.3725], ["Te", "3a", 0, 0, 0.8755]], "relaxed_in": "r²SCAN+rVV10", "starting_structure": "a calculated one from the Alexandria database"}, "values": {"host_band_gap_eV": 2.22, "stable_charges": null, "transition_levels": [{"charges": "+1/-1", "above_valence_band_eV": null, "below_conduction_band_eV": null}]}, "ground_state": {"method": "r²SCAN+rVV10", "program": "our DFT code", "energy_above_hull_meV_per_atom": 2, "magnetic_order": "none"}, "notes_on_the_results": {"notes": ["Charges from +1 to −1 were calculated, in a supercell of 48 atoms whose images lie 12.1 Å apart. There, at one mean-value k-point, away from Γ, VASP relaxed ten defect structures with PBEsol, and then, with r²SCAN+rVV10, the best at each charge that the defect held. A relaxation stops, often at its first step in the second functional, once it is predicted to gain under 4 meV more in the first or 8 meV in the second, and that gain is counted. One that runs out of steps may have up to 50 meV left. The size correction (after Kumagai and Oba) uses a static permittivity of 8.6 to 8.7 by axis. Of two sites it is on the one that is lowest at a charge of +1, by 0.19 eV in PBEsol. Its other charges were started only there, and on another site its levels may differ.", "VASP then ran HSE06 on four of the defect's structures and on the perfect cell, with the atoms held. Those are the states that were stable in r²SCAN or might become so, and the hybrid hasn't tested any other charge. The valence-band top is the perfect cell's highest level, moved by r²SCAN's step from its k-point to the true top, and the gap of 2.2 eV is HSE06's by our DFT code. These values leave out spin–orbit coupling, which narrows the ground state's gap by 0.26 eV.", "As the Fermi level rises through the gap, the defect's charge seems to go from +1 to −1. (+1/−1) isn't settled: at a charge of 0, the study in r²SCAN, with self-interaction taken out, traps its electron, and the hybrid binds it less than that study does, and by under 0.6 eV if at all, on a structure from that study. Whatever that state's energy, the charges +1 and −1 cross 1.68 eV above the valence-band top and 0.54 eV below the conduction-band bottom, so the donor level is at least that deep. The charge of −1 may not be stable at all, since the state at a charge of 0 may lie lower.", "Counting from the valence-band top, the study from r²SCAN+rVV10's energies, in the same gap, has (+1/−1) at 1.50 eV.", "At a charge of +1, it has 2 Mg at 1.91 Å, where Te had 3 Mg at 2.79 Å and 1 Cd at 2.82 Å (of which 1 Mg is now 4.32 Å away and 1 Cd is now 4.42 Å away), and lies 1.2 Å off the site, and one Cd atom has moved 0.8 Å away from the defect's site. At a charge of −1, it has 2 Mg at 1.91 Å, where Te had 3 Mg at 2.79 Å and 1 Cd at 2.82 Å (of which 1 Mg is now 3.72 Å away and 1 Cd is now 3.24 Å away), and lies 1.5 Å off the site, and one Cd atom has moved 1.3 Å towards the defect's site.", "These further numbers aren't settled. A state at a charge of 0 isn't counted, since a carrier is bound less than in r²SCAN with its self-interaction taken out. If it is counted, then by HSE06's own states, at +1, 0 and −1, the metastable (+1/0) lies 0.16 eV below the conduction-band bottom."]}, "run_times": {"this_property": ["Our DFT code, r²SCAN single point, 2 runs (4 atoms): 4 s (64 k-points) and 8 s (256 k-points) on 4 vCPUs (AMD EPYC).", "Our DFT code, r²SCAN single point with band energies, 3 runs (4 atoms): from 4 s (196 k-points, bands at 4 k-points) to 11 s (64 k-points, bands at 68 k-points) on 4 vCPUs (AMD EPYC), summing to 20 s.", "Our DFT code, HSE06 single point (4 atoms, 64 k-points): 15 s on 16 vCPUs (AMD EPYC).", "Our DFT code, r²SCAN DFPT Γ-point phonons, permittivity and Born charges with their ground state (4 atoms, 108 k-points, 500-point k-mesh for the density and further k-points of its own for the field's response): 48 s on 4 vCPUs (AMD EPYC).", "pydefect, finite-size charge corrections, 14 runs: 1 to 4 s each on 4 vCPUs, summing to 33 s.", "Its runs, timed or not, include those on the perfect crystal, and the semilocal search for the defect's structures."]}}